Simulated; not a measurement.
{"formula": "Ni7AlSn2As2", "space_group": "I4/mmm", "property": "optical response and colour of a metal", "method": {"name": "r²SCAN", "program": "dft", "known_error": "In our tests on 21 metals, its reflectance near 633 nm missed the measured one by 4 percentage points in the median, but by 19 to 28 in copper, TiN and AuAl₂, and in an earlier test by 38 in VN."}, "notes": ["The spectrum is that of independent particles, without local fields or spin–orbit coupling. The free electrons' damping isn't calculated, but taken as 0.1 eV. The transitions between bands are smeared by 0.1 eV, and their lifetimes, which would smooth peaks and dips, are left out.", "A reflectance is a flat surface's at normal incidence, and the colour is that of its mirror reflection in daylight. They and ε are means over polarisations. The film is free-standing and has that mean ε, and the sunlight is AM1.5G. The sphere is far smaller than the wavelength, and a value for a range is a mean over photon energy.", "The lowest plasmon is taken as the first energy at which ε₁ rises through zero with an ε₂ under 2, or under 5 if that zero is sharp. The strongest peak of energy loss can lie far higher. Over 8 eV ε₁ often grazes zero, so the plasmon can be many eV wide, and another zero could have counted. Its energy hasn't been tested against measurement."], "values": {"unscreened_plasma_energy_of_free_electrons_eV": 4.21, "least_unscreened_plasma_energy_over_polarisations_eV": 2.79, "polarisation_of_plasmon_and_onset": "across c", "lowest_plasmon_eV": 17.43, "interband_onset_eV": null, "reflectance_percent": {"450 nm": 58, "550 nm": 62, "633 nm": 63, "650 nm": 64}, "permittivity_at_633_nm": {"ε1": -7.6, "ε2": 22}, "interband_ε2": {"0.5 eV": 65, "0.75 eV": 53, "1 eV": 38, "1.25 eV": 37, "1.5 eV": 36, "2 eV": 21, "3 eV": 12, "5 eV": 6.6}, "plasmonic_quality_−ε1/ε2_at_633_nm": 0.35, "colour_CIELAB": {"L*": 83, "a*": -1, "b*": 3, "C*": 3}, "sunlight_absorbed_by_an_opaque_piece_percent": 35, "daylight_through_a_10_nm_film_percent": 21, "width_of_hyperbolic_range_eV": 0.0, "absorption_of_a_small_sphere_in_water_um2_per_um3": {"400 to 700 nm": 16, "700 to 1350 nm": 3.8}, "mean_interband_ε2_from_800_to_2500_nm": 44}, "structure": {"cell": {"a": 3.539, "c": 28.867}, "sites": [["Ni", "2a", 0, 0, 0], ["Ni", "4e", 0, 0, 0.1923], ["Ni", "8g", 0, 0.5, 0.0615], ["Al", "2b", 0, 0, 0.5], ["Sn", "4e", 0, 0, 0.2873], ["As", "4e", 0, 0, 0.1124]], "relaxed_in": "r²SCAN", "starting_structure": "a calculated one from the Alexandria database"}, "ground_state": {"method": "r²SCAN", "program": "dft", "energy_above_hull_meV_per_atom": 76, "magnetic_order": "none"}, "notes_on_the_results": {"notes": ["The free electrons' plasma energy is 4.21 eV (4.8 across c and 2.8 along c). The plasmon is given for light polarised across c, where the crystal conducts best. With the transitions between bands, the lowest plasmon lies at 17.43 eV, where that polarisation's ε₁ rises through zero and ε₂, with the free electrons' part, is 0.76.", "For light polarised across c, the ε₂ of the transitions between bands is already over 1 at 0.3 eV, the lowest energy that is looked at, so no onset is given. A clear window, in which it stays under 1 just above the plasmon, is looked for only where the plasmon lies under 5 eV.", "At 633 nm, depending on the polarisation, it reflects 66% across c and 59% along c, a contrast of 7 points.", "The absorption of a small sphere of it in water has no strong, clear peak between 0.5 and 5 eV, but rises to 88 μm² per μm³ by 5 eV. The sphere's plasmon needs ε₁ near −3.5 and a small ε₂.", "From 0.96 eV to 1.63 eV, ε₁ is negative for one polarisation and positive for another, and that is the widest of several such stretches. But to count as hyperbolic it has to be larger in size than ε₂ in both, and no such range is 0.05 eV wide. Within that stretch it comes nearest at 1.39 eV, where ε is −15 + 41i across c and 13 + 38i along c."]}, "run_times": {"this_property": ["r²SCAN single point with independent-particle optics (12 atoms, 324 k-points, 162-point k-mesh for the optics, 188 bands, k·p interpolation between the k-points): 3.9 min on 4 vCPUs (Intel Xeon)."]}}